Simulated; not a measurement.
{"series": "Loss of Me from MMe3(NMe2) as a radical, in the gas", "what_changes": "the central atom, M", "about": "These values are gathered from the members' own records, and the series may have further members that aren't given here. A pair of members is compared in the methods that have both. The methods disagree on it if two put it in opposite orders, each by more than any stated margin, and it's otherwise too close to tell if one is within that margin. Signs are counted likewise. A percentage is null where the mean size is within the margin. Agreement between methods doesn't show that they're right.", "quantities": [{"quantity": "the reaction's enthalpy at 298 K, in kJ/mol", "methods_and_checks": ["Single points, in Gaussian bases, on PBE0-D3(BJ) structures, with shared vibrational and spin–orbit terms. CCSD(T) is in a triple-zeta basis, with MP2's correction to quadruple zeta. A member may never have been made. The check that follows covers only the members that are marked as within it. On 36 measured main-group bond enthalpies (nearly all to H, halogens or alkyls, and none of them to Ga or In), ωB97M-V is off by a mean of 10 kJ/mol (3.1%), and passes the marks that were set beforehand."], "members": [{"member": "SiMe3(NMe2)", "note": "It's within the check.", "ωB97M-V": 386.5, "PBE0-D3(BJ)": 363.5, "r²SCAN-D4": 346.2, "ωB97M(2)": 384.1, "CCSD(T)": 375.5}, {"member": "GeMe3(NMe2)", "note": "It's within the check.", "ωB97M-V": 322.6, "PBE0-D3(BJ)": 311.4, "r²SCAN-D4": 291.0, "ωB97M(2)": 329.1, "CCSD(T)": 325.8}, {"member": "SnMe3(NMe2)", "note": "It's within the check.", "ωB97M-V": 278.5, "PBE0-D3(BJ)": 264.9, "r²SCAN-D4": 240.7, "ωB97M(2)": 282.4, "CCSD(T)": 278.2}], "agreement": {"margin": 4.0, "all methods": {"on_each_member's_sign": {"agree": 3, "disagree": 0}, "on_each_pair's_order": {"agree": 3, "disagree": 0}}, "PBE0-D3(BJ) against ωB97M-V": {"on_each_member's_sign": {"agree": 3, "disagree": 0}, "on_each_pair's_order": {"agree": 3, "disagree": 0}, "mean_difference": -15.9, "mean_absolute_difference_as_percent_of_the_mean_size": 4.8, "mean_absolute_difference_in_changes_between_members_as_percent_of_their_mean_size": 10.9}, "r²SCAN-D4 against ωB97M-V": {"on_each_member's_sign": {"agree": 3, "disagree": 0}, "on_each_pair's_order": {"agree": 3, "disagree": 0}, "mean_difference": -36.6, "mean_absolute_difference_as_percent_of_the_mean_size": 11.1, "mean_absolute_difference_in_changes_between_members_as_percent_of_their_mean_size": 8.1}, "ωB97M(2) against ωB97M-V": {"on_each_member's_sign": {"agree": 3, "disagree": 0}, "on_each_pair's_order": {"agree": 3, "disagree": 0}, "mean_difference": 2.67, "mean_absolute_difference_as_percent_of_the_mean_size": 1.3, "mean_absolute_difference_in_changes_between_members_as_percent_of_their_mean_size": 8.2}, "CCSD(T) against ωB97M-V": {"on_each_member's_sign": {"agree": 3, "disagree": 0}, "on_each_pair's_order": {"agree": 3, "disagree": 0}, "mean_difference": -2.7, "mean_absolute_difference_as_percent_of_the_mean_size": 1.5, "mean_absolute_difference_in_changes_between_members_as_percent_of_their_mean_size": 13.1}}}, {"quantity": "the length of the bond that breaks, in Å", "methods_and_checks": ["Relaxed in PBE0-D3(BJ), in the DFT code. On 33 measured gas-phase bond lengths, PBE0-D3(BJ) is off by a mean of 0.009 Å (0.5%), and passes the marks that were set beforehand."], "members": [{"member": "SiMe3(NMe2)", "PBE0-D3(BJ)": 1.878}, {"member": "GeMe3(NMe2)", "PBE0-D3(BJ)": 1.956}, {"member": "SnMe3(NMe2)", "PBE0-D3(BJ)": 2.152}]}]}